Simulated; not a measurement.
{"formula": "VRhH", "space_group": "P4/mmm", "property": "electric field gradients and quadrupole couplings", "method": {"name": "r²SCAN", "program": "dft", "known_error": "In our tests on 74 crystals, none a known magnet or with a U, 83 quadrupole couplings lay typically 10% from the measured ones, but small ones can be far off, and in four salts with nearly degenerate d orbitals Fe's Mössbauer splittings were mostly 1.6 to 3 times too large."}, "notes": ["The gradients are for atoms at rest. Vzz is the tensor's principal value of largest size. A coupling is the size of eQVzz/h, for the isotope's tabulated quadrupole moment Q (Stone, IAEA, INDC(NDS)-0833, 2021).", "The gradients are those of the magnetic state, whose order, uneven filling of the orbitals or slight distortion can give a site a gradient or an asymmetry that the structure's symmetry forbids. Where it makes a site's atoms differ, the largest is given. An NQR line leaves out the hyperfine field of that order, which would split it.", "Our tests had no ²H."], "caution": "Some of these results are doubtful; see the notes after them.", "values": {"sites": {"V": {"Vzz_1e21_V_per_m2": 0.6, "asymmetry": 0.0, "Vzz_axis": "along c", "isotope": "51V", "quadrupole_coupling_size_MHz": 0.76, "highest_NQR_line_MHz": 0.163}, "Rh": {"Vzz_1e21_V_per_m2": 3.1, "asymmetry": 0.0}, "H": {"Vzz_1e21_V_per_m2": -0.21, "asymmetry": 0.0, "isotope": "2H", "quadrupole_coupling_size_MHz": 0.015, "highest_NQR_line_MHz": 0.011}}}, "structure": {"cell": {"a": 2.76, "c": 3.793}, "sites": [["V", "1a", 0, 0, 0], ["Rh", "1d", 0.5, 0.5, 0.5], ["H", "1c", 0.5, 0.5, 0]], "relaxed_in": "r²SCAN", "starting_structure": "a calculated one from the Open Quantum Materials Database"}, "ground_state": {"method": "r²SCAN", "program": "dft", "energy_above_hull_meV_per_atom": 22, "magnetic_order": "antiferromagnetic"}, "notes_on_the_results": {"notes": ["At V, a coarser mesh of k-points changes the gradient by 5%.", "By Löwdin's projections, V's d orbitals hold 3.94 electrons, and dxy + dx²−y² − (dxz + dyz)/2 − dz² is +0.15, with z along the axis of Vzz. These counts move charge from anions to cations, so they compare only between sites with like neighbours, and to about 0.03 electron. A positive imbalance makes Vzz more positive, but uneven p orbitals, which aren't counted, often outweigh it.", "At Rh and H, a coarser mesh of k-points may change the gradient by up to a quarter, or by 0.04 × 10²¹ V/m² where it is small.", "The remaining notes are on the crystal's structure and ground state.", "Only some starts reach its moments, and DFT often gives such a metal moments that the real one lacks, so this one's may not be real."]}, "run_times": {"this_property": ["r²SCAN single point with electric field gradients, 2 runs (6 atoms, spin-polarised): 11 s (3,168 k-points) and 29 s (6,750 k-points) on 16 vCPUs (Intel Xeon).", "r²SCAN single point (6 atoms, 3,456 k-points, spin-polarised): 12 s on 16 vCPUs (Intel Xeon).", "Together these used 14 vCPU-minutes."]}}